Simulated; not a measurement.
{"film": "hydrogenated amorphous silicon, with 10% H", "guest": "Al", "charge": "+1", "method": "Plane-wave PAW DFT in our DFT code, at Γ, in fixed periodic cells with one added atom of the guest. Many starts were proposed by a learned potential, and r²SCAN found every structure here, with a cutoff of 330 eV, coarse grids and a held total spin. Energies are single points at those structures, with a free spin and the program's search for lower electronic states, in r²SCAN, r²SCAN+rVV10 and PBEsol at 570 eV, and in HSE06 and DD-PBE0 at 510 eV. (The cutoffs are smooth, and the program's warnings quote their upper ends, 10% higher.) Another method may prefer another site, spin or path than r²SCAN's. DD-PBE0 is PBE0 with 1/ε∞ of exact exchange, here 0.09. A full shell with a wide gap was tested for a magnetic state only in r²SCAN. There is no spin–orbit coupling, and no thermal or zero-point term. A cell's highest filled and lowest empty Kohn–Sham levels are given where they lie at the guest, shifted for its images, which can put them outside the gap.", "cells": "The film is modelled by 6 periodic cells, with no surface, which were chosen from 20 for a low energy, a wide gap and few dangling bonds. First learned NEP potentials quenched them from the melt at a median rate of about 20 K/ps and a chosen density, with springs against gas molecules, and the learned PET-MAD-S 1.6 annealed those. r²SCAN, in an earlier build of our DFT code, then aged each by keeping whichever of over 100 local disturbances lowered it, and r²SCAN+rVV10 relaxed it to zero stress. This record uses 3 of them.", "check_against_measurements": "This has only loose comparisons, with trap-limited diffusion in amorphous silicon without hydrogen. r²SCAN's barriers of Cu⁺, Ag⁺ and Li⁺ are 9%, 27% and 41% under those, and neutral Au's is 29% over. In the method's main check, which it missed, singly charged ions' barriers in SiO₂ and As₂Se₃ were about a quarter too low.", "known_errors": "Cells' barriers scatter by a median 21% of their mean. A missed chain leaves a barrier too high, and a missed site too low. Searched twice as hard from another seed, 11 barriers under 2.8 eV moved by a mean of 7% (37% at worst). Higher ones are usually too high: 11 moved by a mean of 12% (39% at worst), mostly downwards. The RPA, at r²SCAN's structures, differed from 113 full shells' barriers by a mean of 4%, and VASP's r²SCAN from 14 barriers by 1%. In cells four times as large, 9 barriers at charge +1 moved by a mean of 1.4%, and 3 other saddles weren't found again. Real films have rarer and deeper traps, and other defects, than a few small cells do.", "film_alone": {"atoms_in_a_cell": {"H": 12, "Si": 108}, "density_g_per_cm3": 2.16, "r²SCAN_permittivity_at_Γ_as_a_median_of_three_cells": {"static": 11.52, "optical": 11.04}, "gap_at_Γ_eV": {"r²SCAN": 1.27, "r²SCAN+rVV10": 1.26, "PBEsol": 1.04, "HSE06": 1.65, "DD-PBE0": 1.51}}, "definitions": "A cell's barrier is the highest top on the lowest chain of hops found that takes the guest from its lowest site to a site at least 10 Å away, and counts from the lowest site. The search, in r²SCAN, pulled the guest from the low sites in many directions, ran elastic bands between some of them, converged the saddles that mattered, and relaxed to both sides of each. The other methods were run only at the first site and r²SCAN's one or two highest tops, so they can miss their own highest. It's that atom's own barrier, with no field and no other defect. The charge is the whole cell's, and the barrier has no correction for its images. The film's strain energy is that of its atoms as they stand, with the guest taken away, over the untouched film. Its lasting change compares the last site with the first, each emptied and relaxed. Two of the film's atoms count as bonded up to 0.33 Å over their covalent radii's sum, unless both are Si, Ge, B or P and they share two or more N, O or C neighbours. A bond is listed as broken or made only if their distance also changes by over 0.5 Å, and a metal's contacts with metals, Si or Ge aren't listed.", "this_charge's_mean_energy_over_the_stablest_at_mid-gap_eV": {"r²SCAN": 0.0, "HSE06": 0.0}, "methods_spread_percent_of_r²SCAN's": 20, "methods_agree_on_the_cells'_order": true, "rates": {"about": "log₁₀ of the rate a second of such a move, from each method's mean barrier, with an assumed prefactor of 10¹³ a second, no field, and the film and the charge unchanged. An error of 0.2 eV is 1.5 powers of ten at 400 °C.", "100 °C": {"r²SCAN": -11.6, "r²SCAN+rVV10": -11.6, "PBEsol": -7.1, "HSE06": -12.1, "DD-PBE0": -10.0, "r²SCAN's_slowest_and_fastest_cells": [-21.0, -6.5]}, "400 °C": {"r²SCAN": -0.6, "r²SCAN+rVV10": -0.6, "PBEsol": 1.8, "HSE06": -0.9, "DD-PBE0": 0.3, "r²SCAN's_slowest_and_fastest_cells": [-5.8, 2.2]}}, "by_cell": {"cell 1": {"search": "5 paths that a learned potential proposed, 336 pulls (77 of them drawing together atoms of the film that had lost a bond) and 16 bands met 141 sites and 0 converged saddles, in 24,881 force calls, of which the last 4,677 gained little or nothing.", "r²SCAN": {"lowest_site": {"film's_bonds_changed": {"broken": {"Si–Si": 2}, "made": {"Si–Si": 1}}, "neighbours_Å": "Si 2.42, Si 2.52, Si 2.60, Si 2.61", "cell's_moment_μB": 0, "film's_strain_energy_eV": 1.32, "atoms_within_3.6_Å_of_the_guest_xyz": "Si -1.22 -1.65 1.29; Si 0.77 1.61 1.79; Si -2.58 0.16 0.27; Si 0.22 -1.34 -2.23; Si -2.00 2.27 -0.80; Si 2.82 0.46 1.88"}, "highest_top": {"distance_from_the_lowest_site_Å": 3.4, "film's_bonds_changed_since_then": {"broken": {"Si–Si": 1}, "made": {"Si–Si": 2}}, "neighbours_Å": "Si 2.36, Si 2.43, Si 2.54, Si 2.60, Si 2.76, Si 2.85, Si 2.89", "cell's_moment_μB": 0, "film's_strain_energy_eV": 1.13}, "hops": [{"top_eV": 1.13, "top_is": "the highest point of a pull or a band, as no saddle converged", "neighbours_at_the_top_Å": "Si 2.41, Si 2.41, Si 2.46, Si 2.73", "next_site_eV": 0.38, "neighbours_there_Å": "Si 2.38, Si 2.45, Si 2.57, Si 2.65", "guest_moves_Å": 1.6, "film's_largest_move_Å": 1.5}, {"top_eV": 0.74, "top_is": "the highest point of a pull or a band, as no saddle converged", "neighbours_at_the_top_Å": "Si 2.41, Si 2.45, Si 2.60, Si 2.71, Si 2.74", "next_site_eV": 0.4, "neighbours_there_Å": "Si 2.35, Si 2.38, Si 2.54, Si 2.65, Si 2.91", "guest_moves_Å": 2.7, "film's_largest_move_Å": 1.5}, {"top_eV": 2.52, "top_is": "the highest point of a pull or a band, as no saddle converged", "neighbours_at_the_top_Å": "Si 2.36, Si 2.43, Si 2.54, Si 2.60, Si 2.76, Si 2.85, Si 2.89", "next_site_eV": 1.55, "neighbours_there_Å": "Si 2.44, Si 2.53, Si 2.76, Si 2.76, Si 2.81, Si 2.82, Si 2.86", "guest_moves_Å": 4.2, "film's_largest_move_Å": 1.8, "lesser_sites_passed": 3}, {"top_eV": 2.39, "top_is": "the highest point of a pull or a band, as no saddle converged", "neighbours_at_the_top_Å": "Si 2.35, Si 2.43, Si 2.51, Si 2.56, Si 2.61", "next_site_eV": 1.64, "neighbours_there_Å": "Si 2.32, Si 2.37, Si 2.55, Si 2.59, Si 2.67, Si 2.74, Si 2.76", "guest_moves_Å": 1.9, "film's_largest_move_Å": 1.3}, {"top_eV": 2.12, "top_is": "the highest point of a pull or a band, as no saddle converged", "neighbours_at_the_top_Å": "Si 2.47, Si 2.49, Si 2.59, Si 2.67, Si 2.77", "next_site_eV": 1.39, "neighbours_there_Å": "Si 2.55, Si 2.56, Si 2.67, Si 2.72, Si 2.78, Si 2.84, Si 2.86", "guest_moves_Å": 3.1, "film's_largest_move_Å": 0.5, "lesser_sites_passed": 2}, {"top_eV": 2.36, "top_is": "the highest point of a pull or a band, as no saddle converged", "neighbours_at_the_top_Å": "Si 2.40, Si 2.40, Si 2.52, Si 2.55, Si 2.61, Si 2.87", "next_site_eV": 0.97, "neighbours_there_Å": "Si 2.37, Si 2.37, Si 2.61, Si 2.61, Si 2.68, Si 2.79", "guest_moves_Å": 4.3, "film's_largest_move_Å": 0.7, "lesser_sites_passed": 2}], "film's_bonds_changed_at_the_end": {"broken": {"Si–Si": 2}, "made": {"Si–Si": 2}}, "lasting_change_in_the_film_eV": -1.04}}, "cell 2": {"search": "329 pulls and 26 bands met 116 sites and 3 converged saddles, in 19,400 force calls, of which the last 4,105 gained little or nothing.", "r²SCAN": {"lowest_site": {"film's_bonds_changed": {"broken": {"Si–Si": 2}, "made": {"Si–Si": 1}}, "neighbours_Å": "Si 2.43, Si 2.56, Si 2.61, Si 2.73, Si 2.75", "cell's_moment_μB": 0, "film's_strain_energy_eV": 1.76, "atoms_within_3.6_Å_of_the_guest_xyz": "Si 1.99 0.75 1.18; Si -0.84 2.03 -1.30; Si -0.77 -2.23 1.11; Si -2.34 -0.30 1.37; Si 0.38 -2.54 -0.98; Si -1.75 1.94 1.99; Si 0.61 2.52 2.05; Si 3.00 1.70 -0.70"}, "highest_top": {"distance_from_the_lowest_site_Å": 8.4, "film's_bonds_changed_since_then": {"broken": {"Si–Si": 2}, "made": {"Si–Si": 2}}, "neighbours_Å": "Si 2.46, Si 2.58, Si 2.63, Si 2.68, Si 2.71", "cell's_moment_μB": 0.0, "guest's_Hirshfeld_moment_μB": 0.19, "film's_strain_energy_eV": 1.09, "atoms_within_3.6_Å_of_the_guest_xyz": "Si -0.18 1.86 -1.59; Si 0.11 -2.55 -0.41; Si 1.66 -1.56 1.32; Si -0.39 -1.30 -2.31; Si 1.94 0.81 1.70; Si 0.33 2.69 2.02; Si 0.73 3.41 -0.17; Si 2.68 2.25 -0.04"}, "hops": [{"top_eV": 0.9, "top_is": "the highest point of a pull or a band, as no saddle converged", "neighbours_at_the_top_Å": "Si 2.29, Si 2.42, Si 2.49, Si 2.90", "next_site_eV": 0.54, "neighbours_there_Å": "Si 2.38, Si 2.46, Si 2.52, Si 2.67, Si 2.74, Si 2.86", "guest_moves_Å": 2.2, "film's_largest_move_Å": 0.9}, {"top_eV": 1.39, "neighbours_at_the_top_Å": "Si 2.41, Si 2.42, Si 2.65, Si 2.74, Si 2.75, Si 2.76, Si 2.80", "next_site_eV": 0.66, "neighbours_there_Å": "Si 2.39, Si 2.48, Si 2.54, Si 2.76, Si 2.85, Si 2.88", "guest_moves_Å": 0.9, "film's_largest_move_Å": 1.9}, {"top_eV": 1.19, "top_is": "the highest point of a pull or a band, as no saddle converged", "neighbours_at_the_top_Å": "Si 2.40, Si 2.47, Si 2.52, Si 2.63", "next_site_eV": 0.51, "neighbours_there_Å": "Si 2.39, Si 2.47, Si 2.58, Si 2.71, Si 2.77, Si 2.82", "guest_moves_Å": 1.9, "film's_largest_move_Å": 1.1}, {"top_eV": 1.44, "top_is": "the highest point of a pull or a band, as no saddle converged", "neighbours_at_the_top_Å": "Si 2.43, Si 2.53, Si 2.54, Si 2.68, Si 2.75, Si 2.78, Si 2.79", "next_site_eV": 0.55, "neighbours_there_Å": "Si 2.73, Si 2.74, Si 2.84, Si 2.85", "guest_moves_Å": 2.5, "film's_largest_move_Å": 2.0}, {"top_eV": 1.51, "top_is": "the highest point of a pull or a band, as no saddle converged", "neighbours_at_the_top_Å": "Si 2.46, Si 2.58, Si 2.63, Si 2.68, Si 2.71", "next_site_eV": 0.95, "neighbours_there_Å": "Si 2.41, Si 2.57, Si 2.63, Si 2.81, Si 2.81", "guest_moves_Å": 3.3, "film's_largest_move_Å": 1.2}, {"top_eV": 1.39, "top_is": "the highest point of a pull or a band, as no saddle converged", "neighbours_at_the_top_Å": "Si 2.53, Si 2.64, Si 2.66, Si 2.70, Si 2.78, Si 2.87, Si 2.89", "next_site_eV": 1.19, "neighbours_there_Å": "Si 2.65, Si 2.67, Si 2.76, Si 2.80, Si 2.83, Si 2.83, Si 2.85, Si 2.92", "guest_moves_Å": 1.2, "film's_largest_move_Å": 1.2}], "film's_bonds_changed_at_the_end": {"broken": {"Si–Si": 1}, "made": {"Si–Si": 2}}, "lasting_change_in_the_film_eV": -0.48}}, "cell 3": {"search": "4 paths that a learned potential proposed, 377 pulls (52 of them drawing together atoms of the film that had lost a bond) and 30 bands met 240 sites and 4 converged saddles, in 34,259 force calls, of which the last 1,508 gained little or nothing.", "r²SCAN": {"lowest_site": {"film's_bonds_changed": {"broken": {"Si–H": 2, "Si–Si": 9}, "made": {"Si–H": 2, "Si–Si": 8}}, "neighbours_Å": "H 1.81, Si 2.38, Si 2.40, Si 2.83", "cell's_moment_μB": 0, "film's_strain_energy_eV": -0.35, "atoms_within_3.6_Å_of_the_guest_xyz": "H 0.07 -1.69 -0.64; Si -2.07 0.51 1.06; Si 0.78 0.66 -2.18; Si 0.95 -2.31 0.49; Si 1.69 -0.70 2.16; Si -1.34 2.70 0.78; Si 0.62 2.60 1.94; H 0.32 2.01 -2.63; Si 2.88 1.32 -1.44; H -1.38 -2.65 -1.87; Si 2.72 2.17 0.76"}, "highest_top": {"distance_from_the_lowest_site_Å": 2.8, "film's_bonds_changed_since_then": {"broken": {"Si–H": 1, "Si–Si": 1}, "made": {"Si–H": 1, "Si–Si": 2}}, "neighbours_Å": "H 1.86, Si 2.58, Si 2.60, Si 2.64, Si 2.81, Si 2.83", "cell's_moment_μB": 0, "film's_strain_energy_eV": -1.89, "atoms_within_3.6_Å_of_the_guest_xyz": "H -0.43 -1.53 0.98; Si 0.61 -2.40 0.22; Si -2.18 0.67 1.21; Si -1.63 1.79 -0.94; Si 2.47 -0.93 0.07; Si 0.51 2.72 -0.49; Si 2.34 1.27 -0.95; Si -0.46 0.87 2.99; Si -0.77 -3.02 -1.55"}, "hops": [{"top_eV": 1.35, "top_is": "the highest point of a pull or a band, as no saddle converged", "neighbours_at_the_top_Å": "H 2.02, Si 2.54, Si 2.56, Si 2.81, Si 2.91", "next_site_eV": 0.89, "neighbours_there_Å": "Si 2.57, Si 2.60, Si 2.62, Si 2.67, Si 2.69, Si 2.72, Si 2.85, Si 2.85", "guest_moves_Å": 3.8, "film's_largest_move_Å": 2.0, "lesser_sites_passed": 3}, {"top_is": "the highest point of a pull or a band, as no saddle converged", "neighbours_at_the_top_Å": "H 1.86, Si 2.58, Si 2.60, Si 2.64, Si 2.81, Si 2.83", "next_site_eV": 0.66, "neighbours_there_Å": "Si 2.55, Si 2.67, Si 2.71, Si 2.73, Si 2.78, Si 2.82, Si 2.83, Si 2.89", "guest_moves_Å": 3.8, "film's_largest_move_Å": 0.3, "lesser_sites_passed": 1}, {"top_eV": 0.96, "top_is": "the highest point of a pull or a band, as no saddle converged", "neighbours_at_the_top_Å": "Si 2.58, Si 2.73, Si 2.75, Si 2.78, Si 2.82, Si 2.85", "next_site_eV": 0.57, "neighbours_there_Å": "Si 2.66, Si 2.72, Si 2.73, Si 2.76, Si 2.78, Si 2.78", "guest_moves_Å": 3.2, "film's_largest_move_Å": 0.3}, {"top_eV": 0.88, "top_is": "the highest point of a pull or a band, as no saddle converged", "neighbours_at_the_top_Å": "Si 2.46, Si 2.67, Si 2.76, Si 2.79, Si 2.90", "next_site_eV": 0.58, "neighbours_there_Å": "Si 2.69, Si 2.73, Si 2.74, Si 2.79, Si 2.80", "guest_moves_Å": 0.6, "film's_largest_move_Å": 0.2}, {"top_eV": 1.34, "top_is": "the highest point of a pull or a band, as no saddle converged", "neighbours_at_the_top_Å": "Si 2.37, Si 2.43, Si 2.47, Si 2.60, Si 2.71", "next_site_eV": 0.53, "neighbours_there_Å": "Si 2.39, Si 2.57, Si 2.58, Si 2.67, Si 2.68, Si 2.70, Si 2.91", "guest_moves_Å": 3.2, "film's_largest_move_Å": 1.0}, {"top_eV": 1.42, "top_is": "the highest point of a pull or a band, as no saddle converged", "neighbours_at_the_top_Å": "Si 2.48, Si 2.53, Si 2.58, Si 2.60, Si 2.67, Si 2.77, Si 2.78, Si 2.88, Si 2.91", "next_site_eV": 0.63, "neighbours_there_Å": "Si 2.47, Si 2.58, Si 2.63, Si 2.63, Si 2.64, Si 2.65", "guest_moves_Å": 3.0, "film's_largest_move_Å": 1.0}], "film's_bonds_changed_at_the_end": {"broken": {"Si–H": 1, "Si–Si": 1}, "made": {"Si–H": 1, "Si–Si": 2}}, "lasting_change_in_the_film_eV": -1.77}}}, "doubts": ["Some of these results are doubtful; see the notes after them."], "notes_on_the_results": {"doubts": ["At the highest top in cell 1, the program questions the state or energy in DD-PBE0 (gap_may_close).", "The highest top in cell 1 is the highest point of a pull or a band, as no saddle converged, so it's rough.", "The highest top in cell 2 is the highest point of a pull or a band, as no saddle converged, so it's rough, and more often too high than too low.", "The highest top in cell 3 is the highest point of a pull or a band, as no saddle converged, so it's rough.", "The search in cell 3 was still finding lower chains or sites near its end."]}, "run_times": ["further relaxations at one charge, in r²SCAN at the searches' cutoff, in our DFT code, 3 runs (121 atoms): 91 to 103 s each on one H200.", "a stretch of the search for hops, in r²SCAN at the searches' cutoff, in our DFT code, 7 runs (121 atoms): 315 to 1,678 s each on one H200.", "searches for saddles and their ends with a learned potential, and not DFT, 4 runs (121 atoms): 326 to 488 s each on one shared H100.", "saddles from proposed paths, in r²SCAN at the searches' cutoff, in our DFT code, 2 runs (121 atoms): 273 to 297 s each on one H200.", "bands that could complete a lower chain, in r²SCAN at the searches' cutoff, in our DFT code, 4 runs (121 atoms): 39 to 83 s each on one H100.", "single points in r²SCAN, with the search for lower states, in our DFT code, 12 runs (120 to 121 atoms): 67 to 865 s each on 8 vCPUs (AMD EPYC, AMD EPYC 9755, Intel Xeon 6975P-C).", "single points in r²SCAN, then r²SCAN+rVV10, then PBEsol, with the search for lower states, in our DFT code, 9 runs (121 atoms): 106 to 639 s each on 8 vCPUs (AMD EPYC, AMD EPYC 9755, Intel Xeon 6975P-C).", "single points in HSE06, then DD-PBE0, with the search for lower states, in our DFT code, 5 runs (121 atoms): 28 to 34 s each on one H200.", "relaxations of the film with the guest taken out, in r²SCAN at the searches' cutoff, in our DFT code, 3 runs (120 atoms): 1,382 to 1,709 s each on 4 vCPUs (AMD EPYC 9755, Intel Xeon).", "a stretch of the search for hops, in r²SCAN at the searches' cutoff, in our DFT code, 3 runs (121 atoms): 420 to 488 s each on one H100.", "single points in HSE06, then DD-PBE0, with the search for lower states, in our DFT code, 4 runs (121 atoms): 27 to 55 s each on one H100."]}